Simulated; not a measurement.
{"material": "amorphous LuScO₃ on GaN", "family": "amorphous insulators on GaN and silicon carbide", "design": {"channel": "GaN", "host": "Lu", "guest": "Sc", "share": 0.5, "nitrogen": 0}, "what": "one cell of amorphous LuScO₃", "formula": "Lu21Sc21O63", "method": "Quenched from the melt with the learned potential PET-MAD, which also gave the vibrations, and relaxed with its cell in r²SCAN (our DFT code). The gap with vibrations is from one snapshot, so its difference from the gap at rest is noisy. A gap is at Γ. It passes over one filled level for every 20 anions, and up to as many empty ones that are spread over fewer than ten atoms. The optical permittivity is from r²SCAN in VASP.", "check_against_measurements": {"summary": "Barriers for holes were compared with 18 photoemission values from three groups, mostly of simple oxides on GaN. A change of insulator within one group's values was 0.63 eV off, against 1.03 eV for predicting no change, but among the metal oxides alone it was hardly better than predicting no change. Barriers for electrons failed the same check (1.6 eV off, no better than no change), and oxynitrides, the interface's own dipole and the other properties are unchecked.", "properties": {"barrier for holes": {"bar": "missed, with an error in a change of 0.63 eV, where 0.5 was allowed and predicting no change gives 1.03", "least_change_taken_as_resolved": "0.65 eV"}}, "failed": {"barrier for electrons": "an error in a change of 1.63 eV, against a bar of 0.50 and 1.60 for predicting no change"}}, "caveats": ["The hybrid's gaps of these glasses can miss those of real films by about 2 eV either way. Silica's is 9.9 eV against a measured 8.9 (Afanas'ev and Stesmans, 2000), and MgO's barriers on GaN are 2.3 eV for holes and 0.1 for electrons, against a measured 1.2 and 2.8 (Supardan and colleagues, 2019)."], "caution": "Some of these results are doubtful; see the notes after them.", "quench_ps": 15.0, "partly_crystallised": false, "density_g_cm3": 6.831, "optical_permittivity_zz": 3.988, "gap_ev": {"r2scan": 4.17, "hse06": 5.314, "dielectric_dependent_pbe0": 6.045, "dielectric_dependent_pbe0_with_vibrations": 5.811}, "cations": {"Lu": {"anions_around": 6.429, "median_bond_angstrom": 2.246}, "Sc": {"anions_around": 5.571, "median_bond_angstrom": 2.091}}, "largest_force_left_ev_angstrom": 0.026, "structure_from_learned_potential": {"lattice_angstrom": [[11.133, 0.0, 0.0], [0.0, 11.133, 0.0], [0.0, 0.0, 11.133]], "sites_fractional": [["O", 0.2588, 0.0018, 0.3149], ["Lu", 0.881, 0.0805, 0.608], ["Sc", 0.269, 0.4319, 0.3077], ["Sc", 0.3974, 0.2318, 0.4746], ["Lu", 0.8903, 0.7492, 0.5423], ["Lu", 0.5209, 0.4834, 0.5313], ["O", 0.7164, 0.0149, 0.2366], ["O", 0.8103, 0.1563, 0.0143], ["O", 0.035, 0.2437, 0.157], ["O", 0.6315, 0.4532, 0.1372], ["O", 0.4849, 0.2495, 0.6372], ["O", 0.1046, 0.4563, 0.7137], ["Sc", 0.0421, 0.8464, 0.0657], ["Sc", 0.6347, 0.2693, 0.7584], ["O", 0.3043, 0.149, 0.8673], ["Sc", 0.3592, 0.2338, 0.0171], ["Lu", 0.7075, 0.568, 0.7616], ["Sc", 0.9307, 0.1262, 0.8815], ["Lu", 0.0499, 0.4108, 0.0579], ["Lu", 0.8888, 0.1363, 0.2199], ["O", 0.1691, 0.5195, 0.1717], ["O", 0.0282, 0.2757, 0.9009], ["O", 0.5591, 0.9721, 0.6056], ["O", 0.3862, 0.6313, 0.886], ["O", 0.5896, 0.6334, 0.4133], ["Lu", 0.2527, 0.6551, 0.0554], ["Sc", 0.3445, 0.9372, 0.4708], ["O", 0.2084, 0.6835, 0.7192], ["O", 0.971, 0.3042, 0.5729], ["Sc", 0.1807, 0.171, 0.2356], ["O", 0.7584, 0.1532, 0.4808], ["O", 0.9469, 0.9438, 0.1902], ["Sc", 0.3656, 0.7668, 0.7632], ["O", 0.3399, 0.5063, 0.6009], ["O", 0.8958, 0.5454, 0.7141], ["Sc", 0.9507, 0.3692, 0.7737], ["O", 0.4909, 0.1373, 0.3529], ["Lu", 0.6479, 0.0486, 0.0493], ["Sc", 0.7952, 0.8475, 0.2668], ["O", 0.278, 0.9322, 0.7648], ["O", 0.5566, 0.6193, 0.6671], ["O", 0.7409, 0.7748, 0.7017], ["O", 0.673, 0.4108, 0.6454], ["Sc", 0.2549, 0.6567, 0.5297], ["Lu", 0.5707, 0.3014, 0.2566], ["O", 0.7294, 0.8515, 0.4423], ["O", 0.8219, 0.2358, 0.7489], ["O", 0.5812, 0.1066, 0.8365], ["O", 0.2377, 0.2578, 0.3917], ["Lu", 0.7408, 0.5444, 0.3049], ["Sc", 0.0233, 0.4853, 0.5462], ["O", 0.9075, 0.5326, 0.1837], ["O", 0.8734, 0.4537, 0.9611], ["O", 0.4334, 0.384, 0.3787], ["Sc", 0.217, 0.0011, 0.9291], ["Lu", 0.047, 0.6097, 0.3], ["O", 0.7176, 0.7081, 0.1819], ["Lu", 0.6339, 0.022, 0.4199], ["Sc", 0.859, 0.8386, 0.8417], ["O", 0.0293, 0.9813, 0.9319], ["O", 0.935, 0.7276, 0.9707], ["O", 0.6629, 0.6337, 0.939], ["Lu", 0.7872, 0.3421, 0.5132], ["O", 0.0581, 0.0891, 0.6803], ["O", 0.2881, 0.307, 0.1664], ["O", 0.4789, 0.8902, 0.3543], ["O", 0.5071, 0.9173, 0.1016], ["O", 0.035, 0.1081, 0.3669], ["O", 0.9843, 0.7847, 0.7278], ["O", 0.3775, 0.389, 0.9267], ["Lu", 0.0726, 0.9075, 0.3502], ["Sc", 0.4115, 0.0219, 0.211], ["Lu", 0.5875, 0.772, 0.5589], ["Sc", 0.6426, 0.9493, 0.7722], ["O", 0.3001, 0.094, 0.5608], ["O", 0.065, 0.6578, 0.5164], ["O", 0.2718, 0.0764, 0.0934], ["O", 0.3173, 0.6231, 0.3579], ["O", 0.7095, 0.8899, 0.9491], ["O", 0.7593, 0.2749, 0.2119], ["O", 0.1252, 0.7631, 0.2031], ["O", 0.4466, 0.6585, 0.1072], ["O", 0.1933, 0.8518, 0.4938], ["Lu", 0.1152, 0.9039, 0.6608], ["Lu", 0.4072, 0.0868, 0.7265], ["Lu", 0.2846, 0.4889, 0.7874], ["Sc", 0.8152, 0.6162, 0.0481], ["O", 0.5038, 0.8557, 0.8367], ["O", 0.1205, 0.4598, 0.404], ["O", 0.1417, 0.5472, 0.9318], ["O", 0.9632, 0.9248, 0.5262], ["O", 0.6394, 0.3838, 0.8939], ["O", 0.8249, 0.0007, 0.7691], ["Lu", 0.118, 0.1885, 0.5195], ["Lu", 0.4683, 0.7097, 0.2887], ["O", 0.5125, 0.1773, 0.1052], ["O", 0.6566, 0.4002, 0.397], ["Lu", 0.5134, 0.5071, 0.9892], ["Sc", 0.0512, 0.626, 0.7934], ["Sc", 0.5576, 0.7831, 0.9922], ["Sc", 0.7533, 0.3384, 0.0391], ["O", 0.3942, 0.7802, 0.5762], ["O", 0.2073, 0.8271, 0.9855], ["O", 0.864, 0.5217, 0.4535], ["O", 0.9264, 0.7573, 0.3479]]}, "structure_after_r2scan": {"lattice_angstrom": [[11.15, 0.146, 0.069], [0.146, 11.257, -0.113], [0.069, -0.113, 10.901]], "sites_fractional": [["O", 0.2565, 0.0084, 0.334], ["Lu", 0.8798, 0.1048, 0.6266], ["Sc", 0.262, 0.436, 0.3075], ["Sc", 0.3897, 0.2458, 0.4811], ["Lu", 0.8923, 0.7713, 0.545], ["Lu", 0.5214, 0.5101, 0.4935], ["O", 0.6981, 0.0085, 0.2247], ["O", 0.8056, 0.154, 0.0328], ["O", 0.0121, 0.2431, 0.1707], ["O", 0.6413, 0.3873, 0.0888], ["O", 0.4509, 0.2602, 0.6593], ["O", 0.134, 0.3822, 0.6677], ["Sc", 0.0478, 0.8405, 0.0739], ["Sc", 0.6215, 0.2619, 0.7155], ["O", 0.3014, 0.1324, 0.8868], ["Sc", 0.3444, 0.2343, 0.0266], ["Lu", 0.7213, 0.5483, 0.7267], ["Sc", 0.9555, 0.1253, 0.8976], ["Lu", 0.0582, 0.4009, 0.0766], ["Lu", 0.8785, 0.1273, 0.2235], ["O", 0.1766, 0.5355, 0.1637], ["O", 0.0541, 0.2689, 0.921], ["O", 0.5358, 0.9759, 0.6088], ["O", 0.397, 0.6058, 0.8602], ["O", 0.586, 0.6628, 0.3862], ["Lu", 0.2727, 0.6221, 0.0237], ["Sc", 0.3445, 0.9444, 0.4877], ["O", 0.2125, 0.6614, 0.718], ["O", 0.9401, 0.3005, 0.5699], ["Sc", 0.1643, 0.1758, 0.2503], ["O", 0.7066, 0.1655, 0.5722], ["O", 0.9394, 0.9421, 0.2016], ["Sc", 0.3724, 0.7559, 0.7596], ["O", 0.3453, 0.5064, 0.577], ["O", 0.9342, 0.5406, 0.7289], ["Sc", 0.9859, 0.3645, 0.788], ["O", 0.4828, 0.1416, 0.3648], ["Lu", 0.6368, 0.0497, 0.0424], ["Sc", 0.7863, 0.8537, 0.2583], ["O", 0.2832, 0.9236, 0.7702], ["O", 0.5795, 0.6286, 0.64], ["O", 0.7475, 0.7935, 0.6919], ["O", 0.6503, 0.4033, 0.6039], ["Sc", 0.2509, 0.6648, 0.5282], ["Lu", 0.5797, 0.2965, 0.2503], ["O", 0.7321, 0.8781, 0.4422], ["O", 0.8433, 0.2473, 0.7965], ["O", 0.5825, 0.1102, 0.8359], ["O", 0.2342, 0.268, 0.3989], ["Lu", 0.7632, 0.5862, 0.3153], ["Sc", 0.0112, 0.4888, 0.5463], ["O", 0.9151, 0.5385, 0.1852], ["O", 0.8885, 0.4446, 0.9582], ["O", 0.4362, 0.3801, 0.3612], ["Sc", 0.2387, 0.9798, 0.9523], ["Lu", 0.056, 0.626, 0.2984], ["O", 0.7209, 0.7135, 0.1573], ["Lu", 0.6384, 0.0482, 0.4235], ["Sc", 0.8531, 0.8384, 0.8398], ["O", 0.0551, 0.9794, 0.9492], ["O", 0.9448, 0.7255, 0.9677], ["O", 0.6823, 0.6255, 0.9172], ["Lu", 0.7761, 0.338, 0.4754], ["O", 0.0536, 0.1116, 0.7071], ["O", 0.241, 0.3152, 0.1589], ["O", 0.4767, 0.8981, 0.3632], ["O", 0.492, 0.9024, 0.1042], ["O", 0.0308, 0.1202, 0.3789], ["O", 0.9931, 0.7947, 0.7304], ["O", 0.3814, 0.3825, 0.9334], ["Lu", 0.0804, 0.9295, 0.3646], ["Sc", 0.4105, 0.0236, 0.2237], ["Lu", 0.5866, 0.7881, 0.5431], ["Sc", 0.6406, 0.9505, 0.7675], ["O", 0.2898, 0.1041, 0.5729], ["O", 0.0621, 0.6582, 0.5071], ["O", 0.2638, 0.0736, 0.1135], ["O", 0.317, 0.6239, 0.3531], ["O", 0.7075, 0.8914, 0.9492], ["O", 0.7373, 0.2076, 0.3335], ["O", 0.1232, 0.7882, 0.2267], ["O", 0.4612, 0.6424, 0.0927], ["O", 0.1904, 0.8591, 0.5115], ["Lu", 0.1118, 0.9283, 0.6786], ["Lu", 0.4013, 0.0876, 0.7335], ["Lu", 0.2918, 0.4639, 0.7617], ["Sc", 0.8274, 0.6059, 0.0352], ["O", 0.512, 0.8426, 0.8343], ["O", 0.0995, 0.4577, 0.3883], ["O", 0.145, 0.5167, 0.9088], ["O", 0.9623, 0.944, 0.5358], ["O", 0.6491, 0.3973, 0.8391], ["O", 0.8343, 0.0058, 0.7843], ["Lu", 0.1193, 0.219, 0.5473], ["Lu", 0.4523, 0.7273, 0.2702], ["O", 0.4933, 0.1663, 0.1162], ["O", 0.6651, 0.4354, 0.3514], ["Lu", 0.5301, 0.4925, 0.9667], ["Sc", 0.0588, 0.645, 0.8124], ["Sc", 0.5762, 0.7731, 0.9938], ["Sc", 0.7639, 0.3221, 0.9632], ["O", 0.3938, 0.7744, 0.5738], ["O", 0.2085, 0.7937, 0.9819], ["O", 0.8413, 0.5343, 0.4919], ["O", 0.8947, 0.7351, 0.3467]]}, "notes_on_the_results": {"known_limit": "Against 12 measured cases on GaN and SiC, ten of this method's conduction edges were within about 0.8 eV, as often high as low. MgO's was about 3 eV too low, and that of an oxide of Al and Ti 1.5 eV too high. So a change in the barrier for electrons between insulators was no better than predicting none. "}, "run_times": ["r²SCAN and HSE06 on the channel's crystal in our DFT code (4 atoms): 11 s on 16 vCPUs (Intel Xeon).", "melt, quench and vibrations of the glass with PET-MAD, 6 runs (105 atoms): 1,645 to 2,265 s each on 4 vCPUs (AMD EPYC).", "r²SCAN relaxation of the glass in our DFT code, 6 runs (105 atoms): 235 to 772 s each on 16 vCPUs (AMD EPYC, Intel Xeon).", "levels of the glass in our DFT code, once with HSE06 and twice with dielectric-dependent PBE0, 6 runs (105 atoms): 438 to 767 s each on 16 vCPUs (AMD EPYC, Intel Xeon).", "melt and quench of the insulator on the channel with PET-MAD, 10 runs (287 atoms): 771 to 1,441 s each on 16 vCPUs (AMD EPYC, Intel Xeon).", "r²SCAN relaxation of the stack in our DFT code, 10 runs (377 atoms): 451 to 711 s each on 16 vCPUs (AMD EPYC, Intel Xeon)."]}